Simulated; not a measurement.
{"formula": "C11H12N2O9", "space_group": "P-1", "property": "refractive index and optical absorption", "method": {"name": "r²SCAN+rVV10 by independent particles, moved to HSE06's gap, without excitons, local fields, phonons or spin–orbit coupling", "program": "dft", "known_error": "In our tests on three crystals of molecules or rare-gas atoms the refractive index was 6 to 9% too high, partly because their relaxed cells are denser than the measured ones."}, "notes": ["Local fields, which are strong in a molecule or a molecular ion, would lower the index most along its bonds, and can halve the birefringence, though they hardly changed a carbonate's.", "The onsets rest on HSE06's gap, which is too narrow in such crystals, and leave out excitons, which lower a real edge and so take back much of that error, or reverse it. In our two tests, that gap lay 0.3 and 0.4 eV above the measured edge of absorption.", "Coordinates of k are in the reciprocal axes of the conventional cell.", "The remaining notes are on the crystal's structure and ground state.", "In a crystal of molecules, the gap in r²SCAN+rVV10 was typically 35 to 45% narrower than by G₀W₀ in our tests."], "values": {"refractive_index_at_long_wavelengths": 1.76, "electronic_permittivity": 3.09, "refractive_index_at_589_nm": 1.81, "refractive_index_at_589_nm_by_polarisation": {"nearly perpendicular to the bc plane": 1.5, "at 25° from c": 1.91, "at 14° from b": 2.0}, "birefringence_at_long_wavelengths": 0.429, "birefringence_at_589_nm": 0.498, "abbe_number": 17, "onset_of_direct_absorption_at_1_per_μm_eV": 3.53, "onset_above_band_gap_eV": 0.17, "onset_of_direct_absorption_at_10_per_μm_eV": 4.12, "direct_absorption_at_589_nm_per_μm": 0, "efficiency_of_an_ideal_solar_cell_0.5_μm_thick_by_direct_absorption_percent": 1.3}, "structure": {"cell": {"a": 6.302, "b": 9.598, "c": 10.391, "alpha": 79.38, "beta": 79.33, "gamma": 83.82}, "sites": [["C", "2i", 0.0538, 0.1722, 0.0729], ["C", "2i", 0.2235, 0.7447, 0.3601], ["C", "2i", 0.2395, 0.1638, 0.9589], ["C", "2i", 0.2341, 0.8757, 0.3956], ["C", "2i", 0.2335, 0.617, 0.4531], ["C", "2i", 0.2571, 0.2928, 0.177], ["C", "2i", 0.2478, 0.6289, 0.5858], ["C", "2i", 0.2497, 0.8814, 0.5256], ["C", "2i", 0.256, 0.7598, 0.621], ["C", "2i", 0.2632, 0.4976, 0.6836], ["C", "2i", 0.4467, 0.285, 0.0655], ["H", "2i", 0.0408, 0.92, 0.9097], ["H", "2i", 0.0518, 0.7309, 0.9498], ["H", "2i", 0.1546, 0.3912, 0.1559], ["H", "2i", 0.1846, 0.1711, 0.8644], ["H", "2i", 0.2274, 0.9717, 0.322], ["H", "2i", 0.2479, 0.4198, 0.5048], ["H", "2i", 0.27, 0.7677, 0.7212], ["H", "2i", 0.3121, 0.2902, 0.2709], ["H", "2i", 0.3008, 0.4195, 0.8618], ["H", "2i", 0.3423, 0.0652, 0.9776], ["H", "2i", 0.4467, 0.8114, 0.913], ["H", "2i", 0.541, 0.3774, 0.0472], ["O", "2i", 0.1328, 0.1733, 0.1929], ["O", "2i", 0.2042, 0.86, 0.1482], ["O", "2i", 0.1873, 0.632, 0.188], ["O", "2i", 0.2341, 0.4911, 0.4203], ["O", "2i", 0.2629, 0.1245, 0.4776], ["O", "2i", 0.2702, 0.3788, 0.652], ["O", "2i", 0.2723, 0.516, 0.8039], ["O", "2i", 0.2713, 0.0202, 0.6805], ["O", "2i", 0.3713, 0.2811, 0.944], ["N", "2i", 0.2042, 0.7449, 0.2228], ["N", "2i", 0.2618, 0.018, 0.564]], "relaxed_in": "r²SCAN+rVV10", "starting_structure": "a measured one from the Crystallography Open Database"}, "ground_state": {"method": "r²SCAN+rVV10", "program": "dft", "energy_above_hull_meV_per_atom": 414, "magnetic_order": "none"}, "notes_on_the_results": {"notes": ["Every transition is moved up by 1.22 eV, which makes the least direct gap 3.35 eV, as in HSE06. That is also its band gap.", "The transition across r²SCAN+rVV10's least direct gap, at the zone-boundary point k = (0.5, 0, 0.5), is forbidden or nearly so: its Kane energy 2|p|²/m is under 0.01 eV. The first transition at that point whose mean Kane energy is 1 eV or more lies 1.08 eV higher.", "Some polarisation reaches 1 per μm at 3.41 eV, and at 3.64 eV all of them do, a spread of 0.23 eV. The first polarisation lies at 21° from c and the last at 21° from a, 46° apart. In between, the strongest absorption falls back to 1.3 per μm, at 3.50 eV.", "Up to 10 eV, the mean ε₂, smoothed by 0.1 eV, has 5 peaks, of which the lowest in energy and the most prominent are 0.55 at 3.7 eV, 4.3 at 4.4 eV, 3.3 at 5.9 eV and 0.90 at 8.2 eV.", "The remaining notes are on the crystal's structure and ground state.", "Its volume ends 9% smaller than in the measured structure from which it began. The calculation leaves out thermal and zero-point expansion."]}, "run_times": {"this_property": ["HSE06 single point with band energies (68 atoms, 18 k-points, bands at 6 k-points): 30 s on 32 vCPUs (AMD EPYC).", "r²SCAN+rVV10 single point with independent-particle optics (68 atoms, 36 k-points, 18-point k-mesh for the optics, 274 bands, k·p interpolation between the k-points): 43 s on 16 vCPUs (AMD EPYC).", "r²SCAN+rVV10 single point with independent-particle optics (68 atoms, 36 k-points, 1 k-point for the optics, 86 empty bands): 45 s on 16 vCPUs (AMD EPYC).", "Together these used 39 vCPU-minutes."]}}